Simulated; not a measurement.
{"formula": "WCo3", "space_group": "Pmmn", "property": "altermagnetism and spin splitting", "method": {"name": "r²SCAN", "program": "dft", "known_error": "Its classing of a given order agreed with a second analysis for all 137 antiferromagnets in our tests, so it is as sure as the calculated order and structure."}, "notes": ["The values leave out spin–orbit coupling.", "The remaining notes are on the crystal's structure and ground state.", "r²SCAN puts the magnetic metals Cr, Fe and Co too low in energy beside many of their compounds, so one that has been made can seem unstable, most of all where that element is among its competing phases.", "r²SCAN can give a metal moments that are too large, or that the real one lacks, and can choose the wrong order."], "values": {"is_altermagnet": false, "largest_spin_moment_within_a_sphere_μB": 1.5}, "structure": {"origin_choice": 2, "cell": {"a": 4.128, "b": 5.124, "c": 4.39}, "sites": [["W", "2a", 0.25, 0.25, 0.1619], ["Co", "2b", 0.25, 0.75, 0.1828], ["Co", "4e", 0.25, -0.0024, 0.6645]], "relaxed_in": "r²SCAN", "starting_structure": "a calculated one from the Alexandria database"}, "ground_state": {"method": "r²SCAN", "program": "dft", "energy_above_hull_meV_per_atom": 105, "magnetic_order": "antiferromagnetic"}, "notes_on_the_results": {"notes": ["In the calculated order, spins are parallel out to 2.59 Å, and opposed in all of the Co1–Co2 pairs at 2.61 Å and in 1/3 of the Co2–Co2 pairs at 3.59 Å. An element's sites are numbered as they come in the structure. The real crystal's pattern can be another.", "It isn't an altermagnet, since a translation takes one spin's atoms to the other's, which makes the two spins' bands the same at every k-point. None of the orders that were searched is one.", "The remaining notes are on the crystal's structure and ground state.", "Another structure of this formula, a measured one (COD 1524836) in space group P6_3/mmc, lies 17 meV per atom below the crystal."]}}